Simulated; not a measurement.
{"formula": "Y2Ir3Si5", "space_group": "Ibam", "property": "optical response and colour of a metal", "method": {"name": "r²SCAN", "program": "dft", "known_error": "In our tests on 21 metals, its reflectance near 633 nm missed the measured one by 4 percentage points in the median, but by 19 to 28 in copper, TiN and AuAl₂, and in an earlier test by 38 in VN."}, "notes": ["The spectrum is that of independent particles, without local fields or spin–orbit coupling. The free electrons' damping isn't calculated, but taken as 0.1 eV. The transitions between bands are smeared by 0.1 eV, and their lifetimes, which would smooth peaks and dips, are left out.", "A reflectance is a flat surface's at normal incidence, and the colour is that of its mirror reflection in daylight. They and ε are means over polarisations. The film is free-standing and has that mean ε, and the sunlight is AM1.5G. The sphere is far smaller than the wavelength, and a value for a range is a mean over photon energy. The dip is the lowest clear local minimum from 390 to 750 nm, and its place is only rough.", "The lowest plasmon is taken as the first energy at which ε₁ rises through zero with an ε₂ under 2, or under 5 if that zero is sharp. The strongest peak of energy loss can lie far higher. Over 8 eV ε₁ often grazes zero, so the plasmon can be many eV wide, and another zero could have counted. Its energy hasn't been tested against measurement."], "values": {"unscreened_plasma_energy_of_free_electrons_eV": 2.56, "least_unscreened_plasma_energy_over_polarisations_eV": 2.31, "polarisation_of_plasmon_and_onset": "along c", "lowest_plasmon_eV": 19.28, "interband_onset_eV": null, "reflectance_percent": {"450 nm": 39, "550 nm": 38, "633 nm": 42, "650 nm": 44}, "permittivity_at_633_nm": {"ε1": 3.2, "ε2": 13}, "dip_in_reflectance": {"wavelength_nm": 520, "reflectance_percent": 37}, "interband_ε2": {"0.5 eV": 72, "0.75 eV": 38, "1 eV": 25, "1.25 eV": 19, "1.5 eV": 19, "2 eV": 12, "3 eV": 12, "5 eV": 11}, "colour_CIELAB": {"L*": 69, "a*": 4, "b*": 0, "C*": 4}, "sunlight_absorbed_by_an_opaque_piece_percent": 51, "daylight_through_a_10_nm_film_percent": 37, "width_of_hyperbolic_range_eV": 0.0, "absorption_of_a_small_sphere_in_water_um2_per_um3": {"400 to 700 nm": 14, "700 to 1350 nm": 7.1}, "mean_interband_ε2_from_800_to_2500_nm": 30}, "structure": {"cell": {"a": 9.944, "b": 11.415, "c": 5.815}, "sites": [["Y", "8j", 0.2292, 0.3695, 0], ["Ir", "4a", 0, 0, 0.25], ["Ir", "8j", 0.1146, 0.6395, 0], ["Si", "4b", 0.5, 0, 0.25], ["Si", "8g", 0, 0.2268, 0.25], ["Si", "8j", 0.1548, 0.1061, 0]], "relaxed_in": "r²SCAN", "starting_structure": "a guess, made by putting other elements into another crystal's structure, and relaxing or resizing it with learned potentials"}, "ground_state": {"method": "r²SCAN", "program": "dft", "energy_above_hull_meV_per_atom": 0, "magnetic_order": "none"}, "notes_on_the_results": {"notes": ["The free electrons' plasma energy is 2.56 eV (2.3 along a, 2.3 along b and 3.0 along c). The plasmon is given for light polarised along c, where the crystal conducts best. That polarisation's ε₁ first rises through zero at 1.19 eV, but with an ε₂ of 18 that is too damped to count as a plasmon. The lowest zero that is sharp, or has little loss, is the plasmon at 19.28 eV.", "Up to 8 eV, the mean ε₂ of the transitions between bands has a local peak of 13 at 3.5 eV. For light polarised along c, the ε₂ of the transitions between bands is already over 1 at 0.3 eV, the lowest energy that is looked at, so no onset is given. A clear window, in which it stays under 1 just above the plasmon, is looked for only where the plasmon lies under 5 eV.", "At 633 nm, depending on the polarisation, it reflects 45% along a, 41% along b and 41% along c, a contrast of 5 points by the unrounded values.", "The absorption of a small sphere of it in water has no strong, clear peak between 0.5 and 5 eV, but rises to 41 μm² per μm³ by 5 eV. The sphere's plasmon needs ε₁ near −3.5 and a small ε₂.", "From 5.63 eV to 6.33 eV, ε₁ is negative for one polarisation and positive for another, and that is the widest of several such stretches. But to count as hyperbolic it has to be larger in size than ε₂ in both, and no such range is 0.05 eV wide. Within that stretch it comes nearest at 5.84 eV, where ε is −0.24 + 9.3i along a, −0.55 + 9.9i along b and 0.84 + 8.8i along c.", "The remaining notes are on the crystal's structure and ground state.", "The crystal's relaxation began in space group C2/c with 20 atoms in the primitive cell, and ended within 0.03 Å of the higher symmetry of space group Ibam."]}, "run_times": {"this_property": ["r²SCAN single point with independent-particle optics (20 atoms, 245 k-points, 243 bands, k·p interpolation between the k-points): 96 s on 16 vCPUs (Intel Xeon)."]}}